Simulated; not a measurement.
{"formula": "BaB2S3O13", "space_group": "Pnma", "property": "vacancy", "of": {"defect": "S vacancy", "site": ["S", "8d", 0.1497, 0.564, 0.0566], "charge": 0}, "method": {"name": "r²SCAN supercell, relaxed in a fixed cell", "program": "dft", "known_error": "In 25 pure metals the vacancy's energy was 0.3 eV from the measured one on average and up to 1.1 eV off, and five vacancies other than O's in compounds with a gap were 0.2 to 1.1 eV too low; no alloy or metallic compound was checked, and of magnetic compounds only two oxides, whose O vacancies were 0.3 and 0.9 eV too high."}, "notes": ["It is in a supercell of 152 atoms that repeats every 8.9 Å.", "In the compound the chemical potential of S is at most its element's, and wherever it is lower, the vacancy costs less by as much.", "Only the neutral defect was calculated, though in a crystal with a gap a charged one may cost less.", "An element's sites are numbered in the order in which the structure lists them.", "The remaining notes are on the crystal's structure and ground state.", "The gap in r²SCAN is typically 20 to 30% too narrow, by our tests."], "caution": "Some of these results are doubtful; see the notes after them.", "structure": {"cell": {"a": 17.283, "b": 12.519, "c": 4.438}, "sites": [["Ba", "4c", 0.2166, 0.25, 0.0256], ["B", "8d", 0.0816, 0.6502, 0.5624], ["S", "4c", 0.0449, 0.25, 0.6381], ["S", "8d", 0.1497, 0.564, 0.0566], ["O", "4c", 0.0473, 0.25, 0.96], ["O", "4c", 0.1218, 0.25, 0.5081], ["O", "4c", 0.3813, 0.25, 0.0319], ["O", "8d", 0.0013, 0.1526, 0.5199], ["O", "8d", 0.0808, 0.6067, 0.8793], ["O", "8d", 0.1215, 0.5654, 0.3826], ["O", "8d", 0.165, 0.0453, 0.9824], ["O", "8d", 0.2152, 0.6356, 0.0225]], "relaxed_in": "r²SCAN", "starting_structure": "a calculated one from the Materials Project"}, "values": {"formation_energy_with_its_atom_put_in_its_element_eV": 8.26, "element_as": "orthorhombic S₈ (space group Fddd)", "change_of_net_moment_muB": 0.0}, "ground_state": {"method": "r²SCAN", "program": "dft", "energy_above_hull_meV_per_atom": 0, "magnetic_order": "none"}, "notes_on_the_results": {"notes": ["Those differ slightly, which adds to the error of any difference between the runs, and can by itself fail a check.", "Of the sites that DFT relaxed, the cheapest is S2. With no atom moved, it would take 18.51 eV in a run without spin, and perhaps far less with spin.", "Relaxing moves the nearest atoms: 4 O by between 0.81 Å inwards and 0.12 Å outwards. That counts only the distance from the site, and the whole move is up to 1.39 Å. The distances that shorten by 0.4 Å or more, to under 3.6 Å, are 3 O–O from 2.44 to 1.42 Å, 1 Ba–O from 3.68 to 3.27 Å, 2 B–O from 3.37 to 2.34 Å, 1 O–O from 3.09 to 2.50 Å, 1 O–O from 3.15 to 2.62 Å, 1 B–O from 3.83 to 3.28 Å and 4 more, which may include new bonds.", "The crystal's gap in r²SCAN is 7.23 eV, and the vacancy leaves 4.0 electrons in it, about 0.7 eV above the valence band, and 4.0 empty states in it, about 6.4 eV above the valence band. Further filled levels lie up to about 0.1 eV above the valence band.", "A learned potential (PET-OMat) gave DFT its first guess, and found no other low minimum by pushing the atoms around this vacancy. From the undistorted crystal, DFT reached the same energy. Nine further starting structures for DFT, on one of the sites, had a new bond or two between the vacancy's anions, or one anion moved into the empty site. Those gave no clearly lower form. Also relaxed: S2 from a starting structure with bonded anions, 0.21 eV higher (its largest move is B's 1.24 Å, its shortest new contact is O–O at 1.20 Å and its highest filled level lies about 1.1 eV above the valence band); S2 from a starting structure with bonded anions, 0.32 eV higher (its largest move is O's 1.24 Å, its shortest new contact is O–O at 1.37 Å and its highest filled level lies about 1.0 eV above the valence band); S2 from a starting structure with bonded anions, 0.87 eV higher (its largest move is O's 2.05 Å, its shortest new contact is O–O at 1.33 Å and its highest filled level lies about 1.9 eV above the valence band); S2 from a starting structure with bonded anions, 0.92 eV higher; S2 from a starting structure with an anion in the empty site, 1.51 eV higher; S2 from a starting structure with an anion in the empty site, 1.57 eV higher; S2 from a starting structure with bonded anions, 1.67 eV higher. A further site was relaxed only with that potential, which puts S1 higher, though it can misrank them."]}, "run_times": {"this_property": ["Choice of a supercell: 1 s on 16 vCPUs (Intel Xeon).", "The learned potential PET-OMat, relaxations of a supercell with a vacancy (151 atoms, 2 defect positions): 5.5 min on 16 vCPUs (Intel Xeon).", "r²SCAN relaxation in a fixed cell, 15 runs (4 k-points): from 38 s (152 atoms, 6 steps) to 7.0 min (151 atoms, spin-polarised, 17 steps) on 16 vCPUs, summing to 48 min.", "r²SCAN single point, 24 runs: from 11 s (76 atoms, 24 k-points) to 2.4 min (151 atoms, 4 k-points, spin-polarised) on 16 vCPUs, summing to 29 min.", "r²SCAN single point (76 atoms, 8 k-points): 35 s on 4 vCPUs (Intel Xeon).", "r²SCAN single point (151 atoms, 4 k-points, spin-polarised): 13 min on 32 vCPUs (Intel Xeon).", "r²SCAN single point (151 atoms, 4 k-points, spin-polarised): 11 min on 16 vCPUs (AMD EPYC).", "Together these used 32 vCPU-hours.", "Its runs, timed or not, include those on the perfect crystal, but not any shared ones behind its element's energy."]}}